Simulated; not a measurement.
{"series": "The resistance of grain boundaries in TiN (rock salt): the misorientation of the (113) twin, on other planes through [1-10]", "what_changes": "the plane's inclination to (113). A member keeps its usual name, which may be another description of the same boundary.", "about": "These values are gathered from the members' own records, and the series may have further members that aren't given here. A pair of members is compared in the methods that have both. The methods disagree on it if two put it in opposite orders, each by more than any stated margin, and it's otherwise too close to tell if one is within that margin. Signs are counted likewise. A percentage is null where the mean size is within the margin. Agreement between methods doesn't show that they're right.", "quantities": [{"quantity": "the specific resistance at 300 K, in fΩ m²", "methods_and_checks": ["Landauer transmission from plane-wave DFT, in r²SCAN, PBEsol and LAK (the meta-GGA of Lebeda, Aschebrock and Kümmel), across one flat, ordered boundary that r²SCAN relaxed from potentials' proposals. The resistance leaves out the perfect crystals' ballistic one. We found no usable measurement of the resistance of a boundary or fault in such a compound. On elemental metals' clean boundaries this method missed its lab check, as in earlier studies, since real polycrystals resisted up to several times as much."], "members": [{"member": "Σ11 (113)[1-10] symmetric tilt boundary, at 0.0°", "note": "In the transmission's longer slab r²SCAN leaves a force of 0.10 eV/Å on a relaxed atom.", "r²SCAN": 2.25, "PBEsol": 2.16, "LAK": 2.3}, {"member": "Σ11 (441)/(-2-25)[1-10] asymmetric tilt boundary, at 54.7°", "note": "In the transmission's longer slab r²SCAN leaves a force of 0.26 eV/Å on a relaxed atom.", "r²SCAN": 1.86, "PBEsol": 1.79, "LAK": 1.89}, {"member": "Σ11 (77-1)/(-5-57)[1-10] asymmetric tilt boundary, at 70.5°", "note": "In the transmission's longer slab r²SCAN leaves a force of 0.29 eV/Å on a relaxed atom.", "r²SCAN": 1.23, "PBEsol": 1.23, "LAK": 1.22}, {"member": "Σ11 (332)[1-10] symmetric tilt boundary, at 90.0°", "note": "In the transmission's longer slab r²SCAN leaves a force of 0.18 eV/Å on a relaxed atom.", "r²SCAN": 1.12, "PBEsol": 1.11, "LAK": 1.11}], "agreement": {"margin": 0.02, "all methods": {"on_each_member's_sign": {"agree": 4, "disagree": 0}, "on_each_pair's_order": {"agree": 6, "disagree": 0}}, "PBEsol against r²SCAN": {"on_each_member's_sign": {"agree": 4, "disagree": 0}, "on_each_pair's_order": {"agree": 6, "disagree": 0}, "mean_difference": -0.0425, "mean_absolute_difference_as_percent_of_the_mean_size": 2.6, "mean_absolute_difference_in_changes_between_members_as_percent_of_their_mean_size": 8.2}, "LAK against r²SCAN": {"on_each_member's_sign": {"agree": 4, "disagree": 0}, "on_each_pair's_order": {"agree": 6, "disagree": 0}, "mean_difference": 0.015, "mean_absolute_difference_as_percent_of_the_mean_size": 1.5, "mean_absolute_difference_in_changes_between_members_as_percent_of_their_mean_size": 5.5}}}]}